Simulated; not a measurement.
{"formula": "Ba2PtH6", "space_group": "Cmce", "property": "band gap under pressure", "method": {"name": "r²SCAN, from cells of slightly less and more volume with the shape and atoms relaxed, at 0 K", "program": "dft", "known_error": "In our tests of r²SCAN on nine mostly stiff crystals without moments, the gap's dE/d ln V was on average 1.0 eV from the measured one and its dE/dP 7 meV per GPa, though a soft crystal's error per GPa can be many times that."}, "notes": ["The slopes leave out spin–orbit coupling, which can change them.", "The remaining notes are on the crystal's structure and ground state.", "The gap in r²SCAN is typically 20 to 30% too narrow, by our tests."], "values": {"gap_slope_with_pressure_meV_per_GPa": -46.1, "gap_slope_with_log_volume_eV": 1.8, "least_direct_gap_slope_with_log_volume_eV": 1.6, "hydrostatic_bulk_modulus_GPa": 39.0}, "structure": {"cell": {"a": 14.505, "b": 5.991, "c": 5.992}, "sites": [["Ba", "8d", 0.3584, 0, 0], ["Pt", "4a", 0, 0, 0], ["H", "8d", 0.114, 0, 0], ["H", "8e", 0.25, 0.2502, 0.25], ["H", "8f", 0, 0.1965, 0.1965]], "relaxed_in": "r²SCAN", "starting_structure": "a calculated one from the Materials Project"}, "ground_state": {"method": "r²SCAN", "program": "dft", "energy_above_hull_meV_per_atom": 0, "band_gap_eV": 2.1, "band_gap_with_spin_orbit_eV": 2.02, "magnetic_order": "none"}, "notes_on_the_results": {"notes": ["With 2% less and more volume (steps of 0.02 in ln V), and the shape and atoms relaxed, the pressure changes by +0.81 and −0.75 GPa, which is a bulk modulus of 39.0 GPa. Each 1% of volume changes a by 0.37%, b by 0.31% and c by 0.31%.", "The r²SCAN gap changes by −37 meV when squeezed and by +35 meV when stretched, so dE/d ln V is 1.80 eV and dE/dP is −46.1 meV per GPa.", "The least direct gap changes by −33 meV when squeezed and by +31 meV when stretched, so its dE/d ln V is 1.60 eV and its dE/dP is −41.0 meV per GPa."]}, "run_times": {"this_property": ["r²SCAN relaxation in a fixed cell, 8 runs (18 atoms, 160 k-points): from 9 s (2 steps) to 13 s (4 steps) on 16 vCPUs (AMD EPYC), summing to 87 s.", "r²SCAN single point with band energies, 3 runs (18 atoms, 36 k-points, bands at 40 k-points): 12 to 20 s each on 4 vCPUs (AMD EPYC), summing to 51 s.", "Together these used 27 vCPU-minutes."]}}